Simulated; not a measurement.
{"formula": "CdBeSe2", "space_group": "Cm", "property": "Bader charges", "method": {"name": "r²SCAN, with Bader's analysis of the density", "program": "our DFT code", "known_error": "In our tests on over 100 crystals, our DFT code's and VASP's mean charges of an element differed by 0.01 e in the median, and by about 0.3 e at most, in perchlorates, where our DFT code's match a calculation with all the electrons."}, "notes": ["Sites are numbered by element in the order of the structure's list, and are given only where an element's atoms differ by 0.05 e or more.", "A Bader charge is not an oxidation state: in a salt it's usually smaller, and in an alloy it also counts how the atoms share the space.", "Our own script averages the atoms' charges, and gives any maximum of the density on a bond between two like atoms of a non-metal or metalloid to those atoms.", "The remaining notes are on the crystal's structure and ground state.", "The gap in r²SCAN is typically 20 to 30% too narrow, by our tests."], "values": {"mean_charges_e": {"Cd": 0.8, "Be": 1.64, "Se": -1.22}, "charges_of_unlike_sites_e": {"Se1": -1.21, "Se2": -1.04, "Se3": -1.23, "Se4": -1.4}, "mean_basin_volumes_Å3": {"Cd": 21.0, "Be": 2.5, "Se": 32.9}}, "structure": {"cell": {"a": 13.064, "b": 3.915, "c": 7.059, "beta": 98.6}, "sites": [["Cd", "2a", 0, 0, 0], ["Cd", "2a", 0.2383, 0, 0.7205], ["Be", "2a", 0.4878, 0, 0.471], ["Be", "2a", 0.7481, 0, 0.2425], ["Se", "2a", 0.2039, 0, 0.0798], ["Se", "2a", 0.4415, 0, 0.7605], ["Se", "2a", 0.6611, 0, 0.4945], ["Se", "2a", 0.9221, 0, 0.3238]], "relaxed_in": "r²SCAN", "starting_structure": "a calculated one from the Alexandria database"}, "ground_state": {"method": "r²SCAN", "program": "our DFT code", "energy_above_hull_meV_per_atom": 55, "magnetic_order": "none"}, "run_times": {"this_property": ["Our DFT code, r²SCAN single point with Bader charges (8 atoms, 225 k-points): 30 s on 4 vCPUs (AMD EPYC)."]}}